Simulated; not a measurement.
{"fragment": "CH3C", "formula": "C2H3", "face": "HfSi(210)", "about": "Part of a network of reactions for the thermal atomic layer deposition of HfSi on itself. The slab was cut from the crystal at rev-vdW-DF2's lattice (a = 6.878, b = 3.778, c = 5.234 Å), and is 6.0 Å thick, with its lowest 42% of atoms held and Si outermost. In rev-vdW-DF2 it had the lowest surface energy of 39 endings of 9 low-index faces that aren't polar, each in its smallest cell, at chemical potentials midway between those of the film's equilibria with its two neighbouring solids. In rev-vdW-DF2's tests of this slab with Cl, CO and an adatom, a finer k-mesh than the energies' moved an energy of adsorption by up to 0.004 eV (0.2%), a wider cell (where the site was the same) by 0.009 eV (0.5%), and more held layers by 0.07 eV (4.1%), where the percentages are of those energies' mean size.", "method": "Plane-wave PAW DFT. rev-vdW-DF2 made the structures and vibrations, from starts that learned potentials proposed, and r²SCAN+rVV10, optB88-vdW and RPBE are single points on those structures. optB88-vdW is close kin to rev-vdW-DF2, so their agreement shows little, and RPBE has no dispersion, so it binds large fragments too weakly. A star marks what is adsorbed. Each fragment is alone in its cell on a clean face, where a film that grows is crowded and rough. Energies are electronic, with no zero-point energy unless they say so. The slab is Hf24Si24, with its lowest 20 atoms held, in a cell of 1.07 nm² by 22.5 Å, with a dipole correction. Its k-mesh is 2×2 shifted for structures and 3×3 for energies, which are extrapolated from a Gaussian smearing of 0.2 eV. Each energy had a search for lower electronic states. rev-vdW-DF2's also tested for a magnet, and the other methods have spin only where it found one. Free molecules and solids were relaxed in rev-vdW-DF2 too, in cells and meshes of their own, and each method has one cutoff for them and the slab. Atoms count as bonded within 1.22 times the sum of their covalent radii plus 0.1 Å, and hollows of different stacking aren't told apart. Wavenumbers are with the slab held still, so by the reduced mass the stretch of a bond to one of its atoms is too low, by up to about half where that atom is much the lighter.", "search": "The learned potential PET-MAD relaxed 40 starts, which were made by docking it at random sites. It then tried 16 changes to the lowest. Another learned potential relaxed 96 more starts. DFT relaxed 5 of the proposed structures.", "known_errors": ["Against 9 binding energies of H, O and small molecules on Ru, Rh and Ir, derived from measurements, the mean absolute error was 0.33 eV (29% of the mean size) in rev-vdW-DF2, 0.49 (43%) in r²SCAN+rVV10, 0.33 (29%) in optB88-vdW and 0.29 (25%) in RPBE. In rev-vdW-DF2, all of them were too strong. RPBE's error is mostly that of NH₃ and two alkanes, which it binds too weakly or not at all. In rev-vdW-DF2, 7 differences between them of over 0.2 eV (0.61 on average) were 25% off, and 100% had the right sign. So rev-vdW-DF2 missed our pass mark (0.2 eV and 25%, with differences under 50% off and 85% right in sign). Trends between faces are barely tested. No measured case had a halogen, a precursor or a large ligand, or was on Mo or a compound.", "A random 75 early fragments were searched again, about three times as hard and from another seed. In rev-vdW-DF2 that found a state over 0.1 eV lower (3% of a mean formation energy) in 6 of them, by at most 0.8 eV. The larger ones among them had had about 50 to 65 starts on PET-MAD, where later ones have 112."], "first_starts_that_became_something_else_on_PET-MAD": {"CH2C* + H*": 1}, "formation_energy_eV": {"reaction": "2 CH4(g) → CH3C* + 2.5 H2(g)", "rev-vdW-DF2": 1.63, "r²SCAN+rVV10": 1.81, "optB88-vdW": 1.62, "RPBE": 2.39, "range": "0.77 eV, 41% of their mean size (0.19 eV without RPBE)", "signs": "agree"}, "in_rev-vdW-DF2": {"bonded": "C to 2 Hf and 1 Si; C to 1 Hf", "bonds_to_the_slab_Å": {"C1–Si(s)": [1.88], "C1–Hf(s)": [2.13, 2.33], "C2–Hf(s)": [2.78]}, "own_bonds_Å": {"C1–C2": 1.5, "C2–H3": 1.14, "C2–H4": 1.1, "C2–H5": 1.1}, "bader_charge_e": -1.47, "bader_charges_e": {"C1": -1.46, "C2": -0.01, "H3": -0.04, "H4": 0.02, "H5": 0.03}, "work_function_eV": {"clean": 4.4, "with_it": 4.21}, "d_band_centre_of_the_bonded_atoms_when_clean_eV": 1.42, "largest_move_of_a_slab_atom_Å": 0.16, "wavenumbers_cm-1": "139 161 226 370 394 459 972 986 1103 1343 1375 1433 2551 2922 2976", "poses_and_their_eV_above_it_on_the_structures_mesh": [["C to 2 Hf and 1 Si; C to 1 Hf", 0.0], ["C to 2 Hf and 1 Si; C to 1 Hf; H to 1 Hf", 0.01], ["C to 2 Hf and 1 Si; C to 1 Hf; H to 1 Hf", 0.27], ["C to 2 Hf and 1 Si; C to 1 Hf; H to 1 Hf", 0.31]], "structure_Å": "C1 0.00 0.00 0.84; C2 -0.16 1.02 1.93; H3 -0.16 2.09 1.55; H4 -1.12 0.91 2.46; H5 0.67 1.01 2.65; Hf(s) -0.25 1.66 -0.77; Hf(s) -0.89 -1.51 -0.37; Si(s) 1.64 -0.48 0.05"}, "run_times": ["a search for a fragment's poses with the learned potential PET-MAD (53 atoms): 99 s on 16 vCPUs (AMD EPYC).", "relaxations with a learned potential, and not DFT (53 atoms): 13 s on one shared H100.", "rev-vdW-DF2 relaxation of a slab, 6 runs (48 to 53 atoms): 65 to 246 s each on 16 vCPUs (AMD EPYC, Intel Xeon).", "rev-vdW-DF2 single point on a slab, with a search for lower electronic states, 3 runs (48 to 53 atoms): 25 to 344 s each on 16 vCPUs (Intel Xeon).", "r²SCAN+rVV10 single point on a slab, with a search for lower electronic states, 2 runs (48 to 53 atoms): 90 to 216 s each on 16 vCPUs (AMD EPYC, Intel Xeon).", "optB88-vdW single point on a slab, with a search for lower electronic states, 2 runs (48 to 53 atoms): 50 to 56 s each on 16 vCPUs (AMD EPYC).", "RPBE single point on a slab, with a search for lower electronic states, 2 runs (48 to 53 atoms): 24 to 150 s each on 16 vCPUs (AMD EPYC, Intel Xeon).", "rev-vdW-DF2 force constants of an adsorbate by finite differences in the DFT code (53 atoms): 427 s on 16 vCPUs (AMD EPYC)."]}